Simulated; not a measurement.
{"formula": "RhTe2", "space_group": "C2/m", "property": "Bader charges", "method": {"name": "r²SCAN, with Bader's analysis of the density", "program": "our DFT code", "known_error": "In our tests on over 100 crystals, our DFT code's and VASP's mean charges of an element differed by 0.01 e in the median, and by about 0.3 e at most, in perchlorates, where our DFT code's match a calculation with all the electrons."}, "notes": ["Sites are numbered by element in the order of the structure's list, and are given only where an element's atoms differ by 0.05 e or more.", "A Bader charge is not an oxidation state: in a salt it's usually smaller, and in an alloy it also counts how the atoms share the space.", "Our own script averages the atoms' charges, and gives any maximum of the density on a bond between two like atoms of a non-metal or metalloid to those atoms.", "Electrons between the atoms, as in an electride, count as an atom's unless the density has a maximum there.", "The values leave out spin–orbit coupling."], "values": {"mean_charges_e": {"Rh": -0.19, "Te": 0.1}, "charges_of_unlike_sites_e": {"Te1": 0.04, "Te2": 0.09, "Te3": 0.16}, "mean_basin_volumes_Å3": {"Rh": 18.1, "Te": 27.1}}, "structure": {"cell": {"a": 20.063, "b": 4.018, "c": 5.383, "beta": 90.09}, "sites": [["Rh", "2a", 0, 0, 0], ["Rh", "4i", 0.341, 0, 0.5095], ["Te", "4i", 0.1207, 0, 0.208], ["Te", "4i", 0.2178, 0, 0.7374], ["Te", "4i", 0.4561, 0, 0.2828]], "relaxed_in": "r²SCAN", "starting_structure": "a calculated one from the Alexandria database"}, "ground_state": {"method": "r²SCAN", "program": "our DFT code", "energy_above_hull_meV_per_atom": 0, "magnetic_order": "none"}, "run_times": {"this_property": ["Our DFT code, r²SCAN single point with Bader charges (9 atoms, 400 k-points): 13 s on 16 vCPUs (AMD EPYC)."]}}